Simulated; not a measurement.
{"formula": "FeRh2O6", "space_group": "P-31m", "property": "electric field gradients and quadrupole couplings", "method": {"name": "r²SCAN+U (U = 2.5 eV on Fe)", "program": "dft", "known_error": "In our tests on 74 crystals, none a known magnet or with a U, 83 quadrupole couplings lay typically 10% from the measured ones, but small ones can be far off, and in four salts with nearly degenerate d orbitals Fe's Mössbauer splittings were mostly 1.6 to 3 times too large."}, "notes": ["The gradients are for atoms at rest. Vzz is the tensor's principal value of largest size. A coupling is the size of eQVzz/h, for the isotope's tabulated quadrupole moment Q (Stone, IAEA, INDC(NDS)-0833, 2021).", "The gradients are those of the magnetic state, whose order, uneven filling of the orbitals or slight distortion can give a site a gradient or an asymmetry that the structure's symmetry forbids. Where it makes a site's atoms differ, the largest is given. An NQR line leaves out the hyperfine field of that order, which would split it.", "The remaining notes are on the crystal's structure and ground state.", "r²SCAN+U can choose the wrong magnetic order, or give one to a crystal that really has none."], "caution": "Some of these results are doubtful; see the notes after them.", "structure": {"cell": {"a": 4.991, "c": 4.325}, "sites": [["Fe", "1a", 0, 0, 0], ["Rh", "2d", "1/3", "2/3", 0.5], ["O", "6k", 0.3435, 0, 0.2512]], "relaxed_in": "r²SCAN+U (U = 2.5 eV on Fe)", "starting_structure": "a calculated one from the Alexandria database"}, "values": {"sites": {"Fe": {"Vzz_1e21_V_per_m2": 0.19, "asymmetry": 0.0}, "Rh": {"Vzz_1e21_V_per_m2": 3.26, "asymmetry": 0.0}, "O": {"Vzz_1e21_V_per_m2": -6.76, "asymmetry": 0.15, "Vzz_axis": "at 84° to its shortest bond (to Rh)", "isotope": "17O", "quadrupole_coupling_size_MHz": 4.18, "highest_NQR_line_MHz": 1.25}}}, "ground_state": {"method": "r²SCAN+U", "program": "dft", "energy_above_hull_meV_per_atom": 137, "magnetic_order": "ferrimagnetic", "kind_of_order_is_decided_in_this_method": false}, "notes_on_the_results": {"notes": ["Among the atoms of O, Vzz lies along 3 different directions.", "By Löwdin's projections, O's p orbital along the axis of Vzz holds 1.71 electrons, and the two across it 1.59 each on average. These counts move charge from anions to cations, so they compare only between sites with like neighbours, and to about 0.03 electron. In our tests an imbalance of under 0.2 electron followed the gradient poorly.", "At Fe and Rh, a coarser mesh of k-points may change the gradient by up to a quarter, or by 0.04 × 10²¹ V/m² where it is small.", "The remaining notes are on the crystal's structure and ground state.", "The magnetic order is undecided, since the lowest states are too close to rank with confidence.", "The Rh ions lie on a symmetry axis and, by a rough count from the net moment, may have their d level partly filled. Uniform strains that split it led to no clearly lower state, but no run started from a Jahn–Teller distortion that alternates from ion to ion. So r²SCAN+U could have missed a gap that needs such a distortion, or an order of the orbitals or charges.", "The electrons with a U may settle in several states, and this is the lowest that a search found in this cell.", "The crystal comes out as a metal with its U, which suits insulators: a U favours moments, and an order of charges or orbitals that would open a gap can be missed.", "The ground state leaves out spin–orbit coupling, which is strong on Rh, and can change or remove the moments, and with them the order and any gap."]}, "run_times": {"this_property": ["r²SCAN+U single point with electric field gradients, 2 runs (9 atoms, spin-polarised): 43 s (2,535 k-points) and 62 s (5,491 k-points) on 16 vCPUs (AMD EPYC).", "r²SCAN+U single point (9 atoms, 1,200 k-points, spin-polarised): 21 s on 16 vCPUs (AMD EPYC).", "Together these used 34 vCPU-minutes."]}}